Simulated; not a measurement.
{"formula": "C9H8MnO6", "space_group": "P2_1", "property": "refractive index and optical absorption", "method": {"name": "r²SCAN+rVV10 by independent particles, moved to HSE06's gap, without excitons, local fields, phonons or spin–orbit coupling", "program": "dft", "known_error": "We have no test on magnets, and in our tests on 54 other crystals with direct gaps over 1.2 eV, it missed the refractive index measured below the gap by 3% on average."}, "notes": ["In a magnet one shift for all transitions is crude, and those within an ion's own shell, which colour many such crystals, are missing. Local fields would lower the index and the absorption most for light polarised perpendicular to its layers. In our tests on four layered semiconductors, that index less the one within the layers was 0.2 to 0.6 too high, so a large birefringence may be half the real one, and a small one many times too small or of the wrong sign.", "The onsets share the error of HSE06's gap. In our tests on eight chalcogenides of divalent manganese, HSE06 missed the measured gap by 0.3 eV on average, and was about 1 eV too narrow in the one oxide.", "The remaining notes are on the crystal's structure and ground state.", "Without a U, the gap in r²SCAN+rVV10 of a compound with moments on an open d shell can be several times too narrow.", "r²SCAN+rVV10 can choose the wrong magnetic order, or give one to a crystal that really has none."], "values": {"refractive_index_at_long_wavelengths": 1.72, "electronic_permittivity": 2.96, "refractive_index_at_589_nm": 1.76, "refractive_index_at_589_nm_by_polarisation": {"at 46° from a": 1.7, "along b": 1.72, "at 44° from c": 1.84}, "birefringence_at_long_wavelengths": 0.14, "birefringence_at_589_nm": 0.141, "abbe_number": 28, "onset_of_direct_absorption_at_1_per_μm_eV": 3.91, "onset_above_band_gap_eV": 0.0, "onset_of_direct_absorption_at_10_per_μm_eV": 4.01, "direct_absorption_at_589_nm_per_μm": 0, "efficiency_of_an_ideal_solar_cell_0.5_μm_thick_by_direct_absorption_percent": 0.1}, "structure": {"cell": {"a": 5.068, "b": 9.323, "c": 9.577, "beta": 87.67}, "sites": [["Mn", "2a", 0.2191, 0.0066, 0.4474], ["H", "2a", 0.0286, 0.7923, 0.6107], ["H", "2a", 0.1215, 0.6836, 0.033], ["H", "2a", 0.2197, 0.3625, 0.4519], ["H", "2a", 0.1715, 0.6187, 0.2742], ["H", "2a", 0.1629, 0.2213, 0.1626], ["H", "2a", 0.4061, 0.7127, 0.1648], ["H", "2a", 0.4367, 0.0571, 0.0643], ["H", "2a", 0.4879, 0.9081, 0.8493], ["C", "2a", 0.0219, 0.2692, 0.9603], ["C", "2a", 0.0423, 0.3576, 0.8428], ["C", "2a", 0.1856, 0.2894, 0.0713], ["C", "2a", 0.239, 0.4644, 0.8343], ["C", "2a", 0.2863, 0.5657, 0.7151], ["C", "2a", 0.289, 0.7169, 0.2632], ["C", "2a", 0.3819, 0.3935, 0.0647], ["C", "2a", 0.4089, 0.4771, 0.9455], ["C", "2a", 0.4852, 0.7247, 0.3778], ["O", "2a", 0.046, 0.385, 0.4151], ["O", "2a", 0.095, 0.6051, 0.6415], ["O", "2a", 0.1204, 0.8403, 0.2668], ["O", "2a", 0.3633, 0.1188, 0.6165], ["O", "2a", 0.5167, 0.6127, 0.6943], ["O", "2a", 0.5077, 0.3344, 0.5453]], "relaxed_in": "r²SCAN+rVV10", "starting_structure": "a measured one from the Crystallography Open Database"}, "ground_state": {"method": "r²SCAN+rVV10", "program": "dft", "energy_above_hull_meV_per_atom": 181, "magnetic_order": "antiferromagnetic"}, "notes_on_the_results": {"notes": ["Every transition is moved up by 1.57 eV, which makes the least direct gap 3.91 eV, as in HSE06. That is also its band gap.", "The transition across r²SCAN+rVV10's least direct gap is weak: its Kane energy 2|p|²/m is 0.10 eV, as a mean over polarisations. That is summed over the 2 transitions within about 0.03 eV of the lowest. The first transition at that point whose mean Kane energy is 1 eV or more lies 1.99 eV higher.", "Some polarisation reaches 1 per μm at 3.91 eV, and at 4.06 eV all of them do, a spread of 0.15 eV. The first polarisation lies at 30° from c and the last along b, 90° apart.", "Up to 11 eV, the mean ε₂, smoothed, has peaks of 1.0 at 4.1 eV, 2.2 at 5.5 eV, 3.1 at 6.6 eV and 2.0 at 7.4 eV.", "The remaining notes are on the crystal's structure and ground state.", "Its volume ends 8% smaller than in the measured structure from which it began. The calculation leaves out thermal and zero-point expansion."]}, "run_times": {"this_property": ["HSE06 single point with band energies (96 atoms, 8 k-points, bands at 4 k-points, spin-polarised): 1.9 min on 32 vCPUs (AMD EPYC).", "r²SCAN+rVV10 single point with independent-particle optics, 2 runs (96 atoms, 40 k-points, spin-polarised): 4.8 min (1 k-point for the optics, 142 empty bands) and 2.1 h (244 empty bands) on 16 vCPUs (AMD EPYC).", "Together these used 36 vCPU-hours."]}}